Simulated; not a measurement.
{"series": "Ions by the loss of H from MO2H, in the gas", "what_changes": "the central atom, M", "about": "These values are gathered from the members' own records, and the series may have further members that aren't given here. A pair of members is compared in the methods that have both. The methods disagree on it if two put it in opposite orders, each by more than any stated margin, and it's otherwise too close to tell if one is within that margin. Signs are counted likewise. A percentage is null where the mean size is within the margin. Agreement between methods doesn't show that they're right.", "quantities": [{"quantity": "the threshold at 0 K of dissociative attachment, with the electron on what is lost, in eV", "methods_and_checks": ["A threshold is the least energy that an electron has to bring for the parts at rest, with no barrier or resonance calculated, and a negative one means that the step gives out energy. Single points in PySCF, in a triple-zeta basis with diffuse functions (quadruple zeta for CCSD(T)), on ωB97X-D3(BJ) structures, with a shared spin–orbit shift and, unless the value is vertical, zero-point energy. A member may never have been made. Each ion has the lowest form that any start reached. Other isomers weren't searched for, and may lie lower. Thresholds of attachment aren't checked against measurements."], "members": [{"member": "e⁻ + TaO2H → TaO2 + H⁻", "ωB97M-V": 2.33, "PBE0-D3(BJ)": 2.31, "r²SCAN-D4": 2.26, "B2GP-PLYP-D3(BJ)": 2.42, "CCSD(T)": 2.3}, {"member": "e⁻ + MoO2H → MoO2 + H⁻", "ωB97M-V": 2.27, "PBE0-D3(BJ)": 2.34, "r²SCAN-D4": 2.33, "B2GP-PLYP-D3(BJ)": 2.51, "CCSD(T)": 2.34}, {"member": "e⁻ + WO2H → WO2 + H⁻", "note": "In ωB97M-V, WO2 is a mixture of spins (⟨S²⟩ is 0.44, against 0.00 for a pure singlet), and no energy is corrected for that.", "ωB97M-V": 2.56, "PBE0-D3(BJ)": 2.69, "r²SCAN-D4": 2.66, "B2GP-PLYP-D3(BJ)": 2.77, "CCSD(T)": 2.52}, {"member": "e⁻ + ReO2H → ReO2 + H⁻", "note": "The singlet of ReO2H lies too close to its triplet to be sure of its spin.", "ωB97M-V": 2.57, "PBE0-D3(BJ)": 2.62, "r²SCAN-D4": 2.61, "B2GP-PLYP-D3(BJ)": 2.75, "CCSD(T)": 2.53}, {"member": "e⁻ + RuO2H → RuO2 + H⁻", "ωB97M-V": 1.67, "PBE0-D3(BJ)": 2.03, "r²SCAN-D4": 2.38, "B2GP-PLYP-D3(BJ)": 2.13, "CCSD(T)": 1.94}, {"member": "e⁻ + IrO2H → IrO2 + H⁻", "ωB97M-V": 2.64, "PBE0-D3(BJ)": 2.84, "r²SCAN-D4": 3.0, "B2GP-PLYP-D3(BJ)": 2.97, "CCSD(T)": 2.8}, {"member": "e⁻ + PO2H → PO2 + H⁻", "ωB97M-V": 2.66, "PBE0-D3(BJ)": 2.72, "r²SCAN-D4": 2.57, "B2GP-PLYP-D3(BJ)": 2.83, "CCSD(T)": 2.72}, {"member": "e⁻ + AsO2H → AsO2 + H⁻", "ωB97M-V": 1.66, "PBE0-D3(BJ)": 1.76, "r²SCAN-D4": 1.61, "B2GP-PLYP-D3(BJ)": 1.88, "CCSD(T)": 1.82}, {"member": "e⁻ + HSO2 → SO2 + H⁻", "ωB97M-V": -0.05, "PBE0-D3(BJ)": 0.36, "r²SCAN-D4": 0.33, "B2GP-PLYP-D3(BJ)": 0.19, "CCSD(T)": -0.04}], "agreement": {"margin": 0.05, "all methods": {"on_each_member's_sign": {"agree": 8, "disagree": 0, "too_close_to_tell": 1}, "on_each_pair's_order": {"agree": 28, "disagree": 3, "too_close_to_tell": 5}}, "PBE0-D3(BJ) against ωB97M-V": {"on_each_member's_sign": {"agree": 8, "disagree": 0, "too_close_to_tell": 1}, "on_each_pair's_order": {"agree": 31, "disagree": 0, "too_close_to_tell": 5}, "mean_difference": 0.151, "mean_absolute_difference_as_percent_of_the_mean_size": 7.6, "mean_absolute_difference_in_changes_between_members_as_percent_of_their_mean_size": 18.8}, "r²SCAN-D4 against ωB97M-V": {"on_each_member's_sign": {"agree": 8, "disagree": 0, "too_close_to_tell": 1}, "on_each_pair's_order": {"agree": 28, "disagree": 3, "too_close_to_tell": 5}, "mean_difference": 0.16, "mean_absolute_difference_as_percent_of_the_mean_size": 10.1, "mean_absolute_difference_in_changes_between_members_as_percent_of_their_mean_size": 34.2}, "B2GP-PLYP-D3(BJ) against ωB97M-V": {"on_each_member's_sign": {"agree": 8, "disagree": 0, "too_close_to_tell": 1}, "on_each_pair's_order": {"agree": 32, "disagree": 1, "too_close_to_tell": 3}, "mean_difference": 0.238, "mean_absolute_difference_as_percent_of_the_mean_size": 11.6, "mean_absolute_difference_in_changes_between_members_as_percent_of_their_mean_size": 13.3}, "CCSD(T) against ωB97M-V": {"on_each_member's_sign": {"agree": 8, "disagree": 0, "too_close_to_tell": 1}, "on_each_pair's_order": {"agree": 32, "disagree": 0, "too_close_to_tell": 4}, "mean_difference": 0.0689, "mean_absolute_difference_as_percent_of_the_mean_size": 4.6, "mean_absolute_difference_in_changes_between_members_as_percent_of_their_mean_size": 14.4}}}, {"quantity": "the threshold at 0 K of dissociative ionisation, in eV", "methods_and_checks": ["A threshold is the least energy that an electron has to bring for the parts at rest, with no barrier or resonance calculated, and a negative one means that the step gives out energy. Single points in PySCF, in a triple-zeta basis with diffuse functions (quadruple zeta for CCSD(T)), on ωB97X-D3(BJ) structures, with a shared spin–orbit shift and, unless the value is vertical, zero-point energy. A member may never have been made. Each ion has the lowest form that any start reached. Other isomers weren't searched for, and may lie lower. The check that follows covers only the members that are marked as within it. On 16 measured thresholds of dissociative ionisation (of halomethanes, three hydrides and three carbonyls), ωB97M-V is off by a mean of 0.25 eV (2.1%), which passes the limit of 3% that was set beforehand, as do its trends."], "members": [{"member": "e⁻ + TaO2H → TaO2⁺ + H + 2 e⁻", "ωB97M-V": 11.69, "PBE0-D3(BJ)": 11.61, "r²SCAN-D4": 11.68, "B2GP-PLYP-D3(BJ)": 11.49, "CCSD(T)": 11.58}, {"member": "e⁻ + MoO2H → MoO2⁺ + H + 2 e⁻", "note": "In the reference determinant of B2GP-PLYP-D3(BJ), MoO2⁺ is a mixture of spins (⟨S²⟩ is 0.91, against 0.75 for a pure doublet), which makes B2GP-PLYP-D3(BJ) less sure.", "ωB97M-V": 11.66, "PBE0-D3(BJ)": 11.6, "r²SCAN-D4": 11.66, "B2GP-PLYP-D3(BJ)": 11.62, "CCSD(T)": 11.53}, {"member": "e⁻ + WO2H → WO2⁺ + H + 2 e⁻", "ωB97M-V": 12.15, "PBE0-D3(BJ)": 11.99, "r²SCAN-D4": 12.03, "B2GP-PLYP-D3(BJ)": 11.87, "CCSD(T)": 11.92}, {"member": "e⁻ + ReO2H → ReO2⁺ + H + 2 e⁻", "note": "The singlet of ReO2H lies too close to its triplet to be sure of its spin. The singlet of ReO2⁺ lies too close to its triplet to be sure of its spin.", "ωB97M-V": 12.67, "PBE0-D3(BJ)": 12.51, "r²SCAN-D4": 12.46, "B2GP-PLYP-D3(BJ)": 12.22, "CCSD(T)": 12.44}, {"member": "e⁻ + RuO2H → RuO2⁺ + H + 2 e⁻", "ωB97M-V": 12.51, "PBE0-D3(BJ)": 12.51, "r²SCAN-D4": 12.61, "B2GP-PLYP-D3(BJ)": 12.73, "CCSD(T)": 12.5}, {"member": "e⁻ + IrO2H → IrO2⁺ + H + 2 e⁻", "ωB97M-V": 14.04, "PBE0-D3(BJ)": 13.99, "r²SCAN-D4": 14.07, "B2GP-PLYP-D3(BJ)": 13.68, "CCSD(T)": 13.87}, {"member": "e⁻ + PO2H → PO2⁺ + H + 2 e⁻", "ωB97M-V": 14.22, "PBE0-D3(BJ)": 14.23, "r²SCAN-D4": 14.13, "B2GP-PLYP-D3(BJ)": 14.07, "CCSD(T)": 14.14}, {"member": "e⁻ + AsO2H → AsO2⁺ + H + 2 e⁻", "ωB97M-V": 12.9, "PBE0-D3(BJ)": 13.05, "r²SCAN-D4": 13.15, "B2GP-PLYP-D3(BJ)": 13.13, "CCSD(T)": 13.2}, {"member": "e⁻ + HSO2 → SO2⁺ + H + 2 e⁻", "ωB97M-V": 13.09, "PBE0-D3(BJ)": 13.15, "r²SCAN-D4": 13.03, "B2GP-PLYP-D3(BJ)": 12.94, "CCSD(T)": 12.99}], "agreement": {"margin": 0.05, "all methods": {"on_each_member's_sign": {"agree": 9, "disagree": 0}, "on_each_pair's_order": {"agree": 33, "disagree": 2, "too_close_to_tell": 1}}, "PBE0-D3(BJ) against ωB97M-V": {"on_each_member's_sign": {"agree": 9, "disagree": 0}, "on_each_pair's_order": {"agree": 34, "disagree": 0, "too_close_to_tell": 2}, "mean_difference": -0.0322, "mean_absolute_difference_as_percent_of_the_mean_size": 0.6, "mean_absolute_difference_in_changes_between_members_as_percent_of_their_mean_size": 10.9}, "r²SCAN-D4 against ωB97M-V": {"on_each_member's_sign": {"agree": 9, "disagree": 0}, "on_each_pair's_order": {"agree": 33, "disagree": 2, "too_close_to_tell": 1}, "mean_difference": -0.0122, "mean_absolute_difference_as_percent_of_the_mean_size": 0.8, "mean_absolute_difference_in_changes_between_members_as_percent_of_their_mean_size": 14.3}, "B2GP-PLYP-D3(BJ) against ωB97M-V": {"on_each_member's_sign": {"agree": 9, "disagree": 0}, "on_each_pair's_order": {"agree": 33, "disagree": 2, "too_close_to_tell": 1}, "mean_difference": -0.131, "mean_absolute_difference_as_percent_of_the_mean_size": 1.8, "mean_absolute_difference_in_changes_between_members_as_percent_of_their_mean_size": 25.5}, "CCSD(T) against ωB97M-V": {"on_each_member's_sign": {"agree": 9, "disagree": 0}, "on_each_pair's_order": {"agree": 33, "disagree": 2, "too_close_to_tell": 1}, "mean_difference": -0.0844, "mean_absolute_difference_as_percent_of_the_mean_size": 1.2, "mean_absolute_difference_in_changes_between_members_as_percent_of_their_mean_size": 15.3}}}, {"quantity": "the threshold at 0 K of dissociative attachment, with the electron on what remains, in eV", "methods_and_checks": ["A threshold is the least energy that an electron has to bring for the parts at rest, with no barrier or resonance calculated, and a negative one means that the step gives out energy. Single points in PySCF, in a triple-zeta basis with diffuse functions (quadruple zeta for CCSD(T)), on ωB97X-D3(BJ) structures, with a shared spin–orbit shift and, unless the value is vertical, zero-point energy. A member may never have been made. Each ion has the lowest form that any start reached. Other isomers weren't searched for, and may lie lower. Thresholds of attachment aren't checked against measurements."], "members": [{"member": "e⁻ + TaO2H → TaO2⁻ + H", "ωB97M-V": 0.79, "PBE0-D3(BJ)": 0.83, "r²SCAN-D4": 1.02, "B2GP-PLYP-D3(BJ)": 0.78, "CCSD(T)": 0.61}, {"member": "e⁻ + MoO2H → MoO2⁻ + H", "ωB97M-V": 0.94, "PBE0-D3(BJ)": 0.86, "r²SCAN-D4": 1.04, "B2GP-PLYP-D3(BJ)": 1.14, "CCSD(T)": 1.0}, {"member": "e⁻ + WO2H → WO2⁻ + H", "note": "In the reference determinant of CCSD(T), WO2⁻ is a mixture of spins (⟨S²⟩ is 1.09, against 0.75 for a pure doublet), which makes CCSD(T) and B2GP-PLYP-D3(BJ) less sure.", "ωB97M-V": 1.14, "PBE0-D3(BJ)": 1.18, "r²SCAN-D4": 1.24, "B2GP-PLYP-D3(BJ)": 1.32, "CCSD(T)": 1.17}, {"member": "e⁻ + ReO2H → ReO2⁻ + H", "note": "The singlet of ReO2H lies too close to its triplet to be sure of its spin.", "ωB97M-V": 0.72, "PBE0-D3(BJ)": 0.85, "r²SCAN-D4": 1.01, "B2GP-PLYP-D3(BJ)": 0.82, "CCSD(T)": 0.79}, {"member": "e⁻ + RuO2H → RuO2⁻ + H", "ωB97M-V": 0.17, "PBE0-D3(BJ)": 0.33, "r²SCAN-D4": 0.68, "B2GP-PLYP-D3(BJ)": 0.52, "CCSD(T)": 0.39}, {"member": "e⁻ + IrO2H → IrO2⁻ + H", "ωB97M-V": -0.1, "PBE0-D3(BJ)": -0.04, "r²SCAN-D4": 0.18, "B2GP-PLYP-D3(BJ)": 0.04, "CCSD(T)": -0.07}, {"member": "e⁻ + PO2H → PO2⁻ + H", "ωB97M-V": -0.01, "PBE0-D3(BJ)": 0.07, "r²SCAN-D4": 0.15, "B2GP-PLYP-D3(BJ)": 0.03, "CCSD(T)": 0.05}, {"member": "e⁻ + AsO2H → AsO2⁻ + H", "ωB97M-V": -1.14, "PBE0-D3(BJ)": -1.04, "r²SCAN-D4": -1.0, "B2GP-PLYP-D3(BJ)": -1.12, "CCSD(T)": -1.01}, {"member": "e⁻ + HSO2 → SO2⁻ + H", "ωB97M-V": -0.45, "PBE0-D3(BJ)": -0.36, "r²SCAN-D4": -0.28, "B2GP-PLYP-D3(BJ)": -0.46, "CCSD(T)": -0.42}], "agreement": {"margin": 0.05, "all methods": {"on_each_member's_sign": {"agree": 7, "disagree": 1, "too_close_to_tell": 1}, "on_each_pair's_order": {"agree": 32, "disagree": 1, "too_close_to_tell": 3}}, "PBE0-D3(BJ) against ωB97M-V": {"on_each_member's_sign": {"agree": 7, "disagree": 0, "too_close_to_tell": 2}, "on_each_pair's_order": {"agree": 33, "disagree": 0, "too_close_to_tell": 3}, "mean_difference": 0.0689, "mean_absolute_difference_as_percent_of_the_mean_size": 14.3, "mean_absolute_difference_in_changes_between_members_as_percent_of_their_mean_size": 8.7}, "r²SCAN-D4 against ωB97M-V": {"on_each_member's_sign": {"agree": 7, "disagree": 1, "too_close_to_tell": 1}, "on_each_pair's_order": {"agree": 32, "disagree": 0, "too_close_to_tell": 4}, "mean_difference": 0.22, "mean_absolute_difference_as_percent_of_the_mean_size": 36.3, "mean_absolute_difference_in_changes_between_members_as_percent_of_their_mean_size": 16.2}, "B2GP-PLYP-D3(BJ) against ωB97M-V": {"on_each_member's_sign": {"agree": 7, "disagree": 0, "too_close_to_tell": 2}, "on_each_pair's_order": {"agree": 34, "disagree": 0, "too_close_to_tell": 2}, "mean_difference": 0.112, "mean_absolute_difference_as_percent_of_the_mean_size": 19.2, "mean_absolute_difference_in_changes_between_members_as_percent_of_their_mean_size": 15.8}, "CCSD(T) against ωB97M-V": {"on_each_member's_sign": {"agree": 8, "disagree": 0, "too_close_to_tell": 1}, "on_each_pair's_order": {"agree": 35, "disagree": 1}, "mean_difference": 0.05, "mean_absolute_difference_as_percent_of_the_mean_size": 14.8, "mean_absolute_difference_in_changes_between_members_as_percent_of_their_mean_size": 12.7}}}]}